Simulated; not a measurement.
{"formula": "Zr2Fe3Ir", "space_group": "R-3m", "property": "magnetic moments under pressure", "method": {"name": "r²SCAN, from cells of slightly less and more volume with the shape and atoms relaxed, at 0 K", "program": "dft", "known_error": "In our tests of r²SCAN on three strongly magnetic metals, the net moment's fall with pressure was within 12% of the measured one in two of them, but three times too small in YFe₂, and in 29 crystals whose d ln m/d ln V was 1 or more, another meta-GGA found no magnetic order in half, and typically differed by a factor of two in the rest."}, "notes": ["The values leave out spin–orbit coupling.", "The remaining notes are on the crystal's structure and ground state.", "r²SCAN can give a metal moments that are too large, or that the real one lacks, and can choose the wrong order."], "structure": {"cell": {"a": 5.026, "c": 12.774}, "sites": [["Zr", "6c", 0, 0, 0.376], ["Fe", "9d", 0.5, 0, 0.5], ["Ir", "3a", 0, 0, 0]], "relaxed_in": "r²SCAN", "starting_structure": "a calculated one from the Alexandria database"}, "values": {"log_moment_slope_with_log_volume": 1.06, "hydrostatic_bulk_modulus_GPa": 164}, "ground_state": {"method": "r²SCAN", "program": "dft", "energy_above_hull_meV_per_atom": 0, "magnetic_order": "ferromagnetic"}, "notes_on_the_results": {"notes": ["With 2% less and more volume (steps of 0.02 in ln V), and the shape and atoms relaxed, in the same magnetic order, the pressure changes by +3.42 and −3.14 GPa, which is a bulk modulus of 164 GPa. Each 1% of volume changes a by 0.36% and c by 0.28%.", "The integral of the spin density's size, which is 1.77 μB per atom, changes by −2.14% when squeezed and by +2.10% when stretched, so d ln m/d ln V is 1.06. The net moment changes by −0.107 and +0.106 μB per formula unit."]}, "run_times": {"this_property": ["r²SCAN relaxation in a fixed cell, 5 runs (6 atoms, 1,024 k-points, spin-polarised): from 9 s (1 step) to 19 s (3 steps) on 16 vCPUs, summing to 65 s."]}}